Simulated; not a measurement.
{"formula": "RbAgMgSe2", "space_group": "Cmme", "property": "electric field gradients and quadrupole couplings", "method": {"name": "r²SCAN+rVV10", "program": "dft", "known_error": "In our tests on 74 crystals, 83 quadrupole couplings of various elements lay typically 10% from the measured ones, and within 25% four times in five, though small ones can be far off."}, "notes": ["The gradients are for atoms at rest. Vzz is the tensor's principal value of largest size. A coupling is the size of eQVzz/h, for the isotope's tabulated quadrupole moment Q (Stone, IAEA, INDC(NDS)-0833, 2021).", "The remaining notes are on the crystal's structure and ground state.", "r²SCAN+rVV10 puts Cu's and Ag's filled d levels too high, so such a compound's gap is typically 0.6 to 1.1 eV too narrow, and can close."], "structure": {"cell": {"a": 6.257, "b": 14.265, "c": 6.259}, "sites": [["Rb", "4g", 0, 0.25, 0.2275], ["Ag", "4c", 0, 0, 0], ["Mg", "4b", 0.25, 0, 0.5], ["Se", "8m", 0, 0.1143, 0.7035]], "relaxed_in": "r²SCAN+rVV10", "starting_structure": "a calculated one from the Alexandria database"}, "values": {"sites": {"Rb": {"Vzz_1e21_V_per_m2": -0.124, "asymmetry": 0.37, "isotope": "87Rb", "quadrupole_coupling_size_MHz": 0.4, "highest_NQR_line_MHz": 0.204}, "Ag": {"Vzz_1e21_V_per_m2": -21.0, "asymmetry": 0.36}, "Mg": {"Vzz_1e21_V_per_m2": 0.95, "asymmetry": 0.12, "Vzz_axis": "along c", "isotope": "25Mg", "quadrupole_coupling_size_MHz": 4.58, "highest_NQR_line_MHz": 1.37}, "Se": {"Vzz_1e21_V_per_m2": 9.64, "asymmetry": 0.64}}}, "ground_state": {"method": "r²SCAN+rVV10", "program": "dft", "energy_above_hull_meV_per_atom": 19, "magnetic_order": "none"}, "run_times": {"this_property": ["r²SCAN+rVV10 single point with electric field gradients (10 atoms, 144 k-points): 41 s on 4 vCPUs (Intel Xeon)."]}}